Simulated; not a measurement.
{"formula": "La2MgTiO6", "space_group": "R-3", "property": "spin–orbit splittings at the band edges", "method": {"name": "r²SCAN with spin–orbit coupling", "program": "dft", "known_error": "In our tests on 11 semiconductors with no atom heavier than tellurium, r²SCAN's split-off energies were typically 5% under the measured ones (in Carrier and Wei, arXiv:cond-mat/0403409), while its gaps are usually too narrow, and its spin splittings have had only one test against measurement (Sakano et al., arXiv:1205.3005)."}, "notes": ["The bands, and so the gap, were made self-consistent with spin–orbit coupling, with no atom moved.", "The crystal has an inversion, which with time reversal keeps every level twofold, so no band's spins are split.", "Coordinates of k are in the reciprocal axes of the conventional cell.", "The remaining notes are on the crystal's structure and ground state.", "In a wide-gap oxide of Ti, V, Nb, Ta, Mo or W, the gap in r²SCAN is typically 0 to 15% below the measured edge of absorption, by our tests."], "values": {"r²SCAN_gap_without_the_coupling_eV": 3.7, "r²SCAN_gap_with_the_coupling_eV": 3.69, "valence_top_at": "Γ", "conduction_bottom_at": "zone-boundary point k = (0, 0.5, 1)", "valence_spin_splitting_meV": 0, "valence_spin_splitting_coefficient_α_eV_Å": 0, "conduction_spin_splitting_meV": 0, "conduction_spin_splitting_coefficient_α_eV_Å": 0}, "structure": {"cell": {"a": 5.591, "c": 13.459}, "sites": [["La", "6c", 0, 0, 0.2499], ["Mg", "3a", 0, 0, 0], ["Ti", "3b", 0, 0, 0.5], ["O", "18f", 0.0101, 0.4348, 0.2487]], "relaxed_in": "r²SCAN", "starting_structure": "a calculated one from the Open Quantum Materials Database"}, "ground_state": {"method": "r²SCAN", "program": "dft", "energy_above_hull_meV_per_atom": 6, "magnetic_order": "none"}, "notes_on_the_results": {"notes": ["Without the coupling, the valence edge at Γ has three levels within 266 meV. With it, the second pair of levels there lies 235 meV lower than the first, and the third 312 meV lower. The closest fit to one threefold level has a split-off energy of 102 meV. That doesn't count as a value, since unrelated levels can fit an energy so far under their spread by chance.", "Without the coupling, the conduction edge isn't a threefold level that lies clear of the other bands, so it gets no split-off energy.", "The remaining notes are on the crystal's structure and ground state.", "The crystal lies 6 meV per atom above another structure of this formula, a measured one (COD 1521493) in space group P2_1/c."]}, "run_times": {"this_property": ["r²SCAN+SOC single point with band energies (10 atoms, 4×4×4 k-mesh, with a search for the band edges over many further k-points): 9 s on 16 vCPUs (AMD EPYC)."]}}